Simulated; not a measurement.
{"formula": "Mn3O(SeO3)3", "space_group": "C2/m", "property": "magnetic ground state among collinear orders", "method": {"name": "r²SCAN+U (U = 1.7 eV on Mn)", "program": "dft", "known_error": "On oxides and halides with a U in our tests, it told rightly whether a magnet has a net moment or is an antiferromagnet in 158 of 184, missed measured ordered moments by 0.3 μB on average, and gave an order to 10 of 11 that really have none. Its competing phases and elements may have used any of our builds. Put on one zero, their energies agreed within 0.13 meV per atom in nine of ten, but about one magnetic run in fifty ended in another state."}, "notes": ["The moments are spins alone, and a site's is that within a sphere whose radius is about 0.4 of its atom's shortest bond.", "A label such as Mn1 counts that element's sites, in the structure's order.", "Moments that are too large can reverse the polarisation's sign, as they do in iron."], "caution": "Some of these results are doubtful; see the notes after them.", "structure": {"cell": {"a": 15.663, "b": 6.687, "c": 9.737, "beta": 118.85}, "sites": [["Mn", "4e", 0.25, 0.25, 0], ["Mn", "4f", 0.25, 0.25, 0.5], ["Mn", "4i", 0.1162, 0, 0.0846], ["Se", "4i", 0.0276, 0, 0.3337], ["Se", "4i", 0.3619, 0, 0.3275], ["Se", "4i", 0.3893, 0, 0.8294], ["O", "4i", 0.0159, 0, 0.1417], ["O", "4i", 0.1926, 0, 0.9861], ["O", "4i", 0.2503, 0, 0.3285], ["O", "4i", 0.285, 0, 0.6546], ["O", "8j", 0.1004, 0.2001, 0.4087], ["O", "8j", 0.1342, 0.3041, 0.0795], ["O", "8j", 0.1501, 0.2992, 0.7867]], "relaxed_in": "r²SCAN+U (U = 1.7 eV on Mn)", "starting_structure": "a calculated one from the Materials Project"}, "values": {"magnetic_order": "ferrimagnetic", "kind_of_order_is_decided_in_this_method": false, "net_moment_μB_per_formula_unit": 3.01, "magnetisation_T": 0.16, "site_moments_μB": {"Mn1": 3.31, "Mn2": -4.18, "Mn3": 3.36, "O2": -0.05}, "list_of_orders": [{"order": "the ground state's order (spins opposed in none of the Mn1–Mn3 pairs at 3.09 Å, none of the Mn3–Mn3 pairs at 3.19 Å, none of the Mn2–Mn2 pairs at 3.34 Å and all of the Mn2–Mn3 pairs at 3.92 Å)", "energy_meV_per_magnetic_atom": -3.4}, {"order": "spins opposed in none of the Mn1–Mn3 pairs at 3.09 Å, all of the Mn3–Mn3 pairs at 3.19 Å, none of the Mn2–Mn2 pairs at 3.34 Å and all of the Mn2–Mn3 pairs at 3.92 Å", "energy_meV_per_magnetic_atom": -2.7}, {"order": "spins opposed in none of the Mn1–Mn3 pairs at 3.09 Å, none of the Mn3–Mn3 pairs at 3.19 Å, all of the Mn2–Mn2 pairs at 3.34 Å and half of the Mn2–Mn3 pairs at 3.92 Å", "energy_meV_per_magnetic_atom": -2.0}, {"order": "parallel spins", "energy_meV_per_magnetic_atom": 0}, {"order": "spins opposed in all of the Mn1–Mn3 pairs at 3.09 Å, none of the Mn3–Mn3 pairs at 3.19 Å, none of the Mn2–Mn2 pairs at 3.34 Å and none of the Mn2–Mn3 pairs at 3.92 Å", "energy_meV_per_magnetic_atom": 24}]}, "ground_state": {"method": "r²SCAN+U", "program": "dft", "energy_above_hull_meV_per_atom": 0}, "notes_on_the_results": {"notes": ["By their coarse meshes of k-points, the list's energies can be several meV off.", "The polarisation is averaged over about 0.1 eV, and is negative since it favours the minority spin.", "The magnetic order is undecided, since the lowest states are too close to rank with confidence. One of them has opposed spins and no net moment, and the values are for another. Spins are parallel out to 3.34 Å, and opposed in all of the Mn2–Mn3 pairs at 3.92 Å and in all of the Mn1–Mn2 pairs at 4.87 Å.", "This is the lowest state found from 29 collinear starts. The list's distances and energies, per Mn, are from rougher runs with fewer k-points, on the structure relaxed from parallel spins. With the full k-points, and relaxed only where that promised a gain, this state lies 3.4 meV per Mn below parallel spins. Relaxing this order promised next to no gain, so its structure is the one to which the parallel start relaxed. The gap depends on the order: in r²SCAN+U and on the same k-points, another state, with opposed spins and no net moment, has a gap of 0.25 eV. The list leaves out further states, from −1.5 up.", "The electrons with a U may settle in several states, and this is the lowest that a search found in this cell.", "It isn't a half-metal: the minority spin has a gap of 2.13 eV, but the bands that touch have opposite spins.", "The crystal comes out as a metal with its U, which suits insulators: a U favours moments, and an order of charges or orbitals that would open a gap can be missed."]}}